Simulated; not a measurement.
{"formula": "Sr4Rh3C5", "space_group": "C2/m", "property": "electric field gradients and quadrupole couplings", "method": {"name": "r²SCAN", "program": "dft", "known_error": "In our tests on 74 crystals, 83 quadrupole couplings of various elements lay typically 10% from the measured ones, and within 25% four times in five, though small ones can be far off."}, "notes": ["The gradients are for atoms at rest. Vzz is the tensor's principal value of largest size. A coupling is the size of eQVzz/h, for the isotope's tabulated quadrupole moment Q (Stone, IAEA, INDC(NDS)-0833, 2021). A site's number counts its element's sites in the structure's order."], "values": {"sites": {"Sr1": {"Vzz_1e21_V_per_m2": 5.93, "asymmetry": 0.77, "Vzz_axis": "at 34° to its shortest bond (to C)", "isotope": "87Sr", "quadrupole_coupling_size_MHz": 43.7, "highest_NQR_line_MHz": 6.93}, "Sr2": {"Vzz_1e21_V_per_m2": -8.23, "asymmetry": 0.59, "Vzz_axis": "towards a neighbouring C", "isotope": "87Sr", "quadrupole_coupling_size_MHz": 60.7, "highest_NQR_line_MHz": 9.82}, "Rh1": {"Vzz_1e21_V_per_m2": 9.22, "asymmetry": 0.2}, "Rh2": {"Vzz_1e21_V_per_m2": -20.3, "asymmetry": 0.32}, "C1": {"Vzz_1e21_V_per_m2": 3.22, "asymmetry": 0.75}, "C2": {"Vzz_1e21_V_per_m2": -4.89, "asymmetry": 0.1}, "C3": {"Vzz_1e21_V_per_m2": -5.63, "asymmetry": 0.0}}}, "structure": {"cell": {"a": 11.678, "b": 3.995, "c": 10.524, "beta": 111.53}, "sites": [["Sr", "4i", 0.0975, 0, 0.3969], ["Sr", "4i", 0.2538, 0, 0.8391], ["Rh", "2a", 0, 0, 0], ["Rh", "4i", 0.4587, 0, 0.1652], ["C", "2b", 0, 0.5, 0], ["C", "4i", 0.3307, 0, 0.3929], ["C", "4i", 0.3946, 0, 0.3163]], "relaxed_in": "r²SCAN", "starting_structure": "a calculated one, made by putting other elements into a structure from the Materials Project or the Crystallography Open Database and relaxing it with the learned potential PET-OMat"}, "ground_state": {"method": "r²SCAN", "program": "dft", "energy_above_hull_meV_per_atom": 0, "magnetic_order": "none"}, "notes_on_the_results": {"notes": ["At Rh1, Rh2, C1, C2 and C3, a coarser mesh of k-points may change the gradient by up to a quarter, or by 0.04 × 10²¹ V/m² where it is small."]}, "run_times": {"this_property": ["r²SCAN single point with electric field gradients, 2 runs (12 atoms): 11 s (432 k-points) and 19 s (960 k-points) on 16 vCPUs (AMD EPYC)."]}}